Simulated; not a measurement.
{"formula": "BaCuSi2O6", "space_group": "I4_1/acd", "property": "orbital make-up of the electronic states", "method": {"name": "r²SCAN+U (U = 3 eV on Cu), with Löwdin's projections of the states", "program": "our DFT code", "known_error": "In our tests on eleven compounds of Cr to Ni, VASP's U, which acts on other orbitals than our DFT code's, gave the d states 1 to 9 points more of the valence edge, in one made the lowest empty state another band's, and moved the d states' centre up by up to 0.4 eV and the anion's p down by up to 0.6 in the five where those were compared, while another choice of orbitals often changes a share by 10 to 60% of itself."}, "notes": ["Our DFT code projects the states on free atoms' orbitals, made orthogonal by Löwdin's method, and our own script averages over energy, so counts and shares are approximate.", "A shell's centre is the mean energy of the middle 80% of its filled states, over all its element's atoms, and its marks are the means around their 10% and 90% points. Its count includes its share of the bonds, so a formally empty shell has one too.", "What a shell has below the lowest energy that is counted, as in the 2s bands of N, O and F, is left out, so its count can be short.", "Energies are from the valence-band top, and states are counted down to −12 eV, or −17 for Ba 5p. A shell may have gaps between its marks, so its centre is a mean and needn't be a level. Weight in a distant band can pull a mark far out, and the centre too.", "The U lowers the filled states of the shell that it acts on and raises the empty ones, so these figures depend on its size.", "The shares of the highest filled and the lowest empty state are means over any states that are degenerate with them. Those within 0.3 eV can differ, since a flatter band nearby can outweigh that state.", "The rest of the states lies in shells that aren't named, such as most elements' outer s, or in no orbital, as between the atoms. Most metals' empty p shells aren't projected on, so their neighbours' counts and shares take in part of that weight.", "The empty d shell of Ba is projected on for the shares, and not for the counts.", "The d shell of Ba is wide enough to take in part of the neighbours' states, so its weight in the filled states can be too high.", "These states are calculated without spin–orbit coupling, which would split Ba 5p.", "The remaining notes are on the crystal's structure and ground state.", "In our tests on ten oxides and oxychlorides of divalent Cu, the gap in r²SCAN with a U missed measured ones by 0.4 eV on average, and was from 1.0 too narrow to 0.4 too wide.", "r²SCAN+U can choose the wrong magnetic order, or give one to a crystal that really has none."], "caution": "The crystal's structure or ground state is in some doubt; see the notes after the results.", "structure": {"origin_choice": 2, "cell": {"a": 9.977, "c": 22.537}, "sites": [["Ba", "16e", 0.2364, 0, 0.25], ["Cu", "16d", 0, 0.25, 0.0655], ["Si", "32g", 0.0014, 0.026, 0.8746], ["O", "32g", 0.0329, 0.0591, 0.0667], ["O", "32g", 0.0352, 0.0578, 0.6846], ["O", "32g", 0.1267, 0.1223, 0.3576]], "relaxed_in": "r²SCAN+U (U = 3 eV on Cu)", "starting_structure": "a measured one from the Crystallography Open Database"}, "values": {"filled_shells": {"Ba 5p": {"electrons_per_atom": 5.9, "centre_eV": -10.59, "lower_mark_eV": -10.7, "upper_mark_eV": -9.7}, "Cu 3d": {"electrons_per_atom": 9.2, "centre_eV": -3.43, "lower_mark_eV": -5.3, "upper_mark_eV": -1.5}, "Si 3p": {"electrons_per_atom": 0.9, "centre_eV": -4.87, "lower_mark_eV": -7.8, "upper_mark_eV": -1.9}, "O 2p": {"electrons_per_atom": 5.2, "centre_eV": -2.98, "lower_mark_eV": -6.5, "upper_mark_eV": -0.9}}, "shares_within_0.3_eV_of_the_valence_band_top_percent": {"O 2p": 72, "Cu 3d": 21, "Si 3p": 2, "Ba 5d": 1, "the rest": 5}, "shares_within_0.3_eV_of_the_conduction_band_bottom_percent": {"Cu 3d": 63, "O 2p": 28, "Si 3p": 2, "Ba 5d": 1, "the rest": 6}, "shares_of_the_highest_filled_state_percent": {"O 2p": 74, "Cu 3d": 20, "Si 3p": 1, "Ba 5d": 1, "the rest": 4}, "shares_of_the_lowest_empty_state_percent": {"Cu 3d": 62, "O 2p": 28, "Si 3p": 2, "Ba 5d": 2, "the rest": 7}}, "ground_state": {"method": "r²SCAN+U", "program": "our DFT code", "energy_above_hull_meV_per_atom": 0, "magnetic_order": "antiferromagnetic"}, "notes_on_the_results": {"notes": ["The highest energy at which Ba 5p holds most of the states is −10.47 eV, and the next band begins 1.45 eV above that.", "The remaining notes are on the crystal's structure and ground state.", "In rougher runs, whose k-points may differ, another magnetic order lies only 1.7 meV per Cu above the one that is given, and has a gap in r²SCAN+U that is about 0.3 eV narrower.", "The electrons with a U may settle in several states, and this is the lowest that a search found in this cell."]}, "run_times": {"this_property": ["Our DFT code, r²SCAN+U single point with density of states, 2 runs (80 atoms, 3×3×3 k-mesh, 6×6×6 k-mesh for the density of states, spin-polarised): 9.4 to 11 min each on 16 vCPUs (AMD EPYC).", "Of these, the runs added for the analysis of the shells (methods run: r²SCAN+U) used 2.5 vCPU-hours.", "Of these, the runs added for the analysis of the band edges (methods run: r²SCAN+U) used 2.8 vCPU-hours.", "A calculation may also rest on runs that weren't added for it."]}}